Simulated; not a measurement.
{"formula": "La2SiO5", "space_group": "P2_1/c", "property": "band gap under pressure", "method": {"name": "r²SCAN, from cells of slightly less and more volume with the shape and atoms relaxed, at 0 K", "program": "dft", "known_error": "In our tests of r²SCAN on nine mostly stiff crystals without moments, the gap's dE/d ln V was on average 1.0 eV from the measured one and its dE/dP 7 meV per GPa, though a soft crystal's error per GPa can be many times that."}, "notes": ["The remaining notes are on the crystal's structure and ground state.", "A crystal with this formula and space group has been made, but this one began from another, predicted structure, and needn't have the same arrangement of atoms.", "The gap in r²SCAN is typically 20 to 30% too narrow, by our tests."], "caution": "Some of these results are doubtful; see the notes after them.", "values": {"gap_slope_with_pressure_meV_per_GPa": 7.4, "gap_slope_with_log_volume_eV": -0.7, "least_direct_gap_slope_with_log_volume_eV": null, "hydrostatic_bulk_modulus_GPa": 94.6}, "structure": {"cell": {"a": 4.28, "b": 10.501, "c": 10.494, "beta": 90.72}, "sites": [["La", "4e", 0.2398, 0.0626, 0.139], ["La", "4e", 0.2447, 0.7081, 0.0787], ["Si", "4e", 0.3325, 0.1359, 0.7004], ["O", "4e", 0.2322, 0.2476, 0.2987], ["O", "4e", 0.2336, 0.5137, 0.2216], ["O", "4e", 0.2471, 0.5973, 0.4821], ["O", "4e", 0.2617, 0.1863, 0.5557], ["O", "4e", 0.2928, 0.6339, 0.7675]], "relaxed_in": "r²SCAN", "starting_structure": "a calculated one from the Alexandria database"}, "ground_state": {"method": "r²SCAN", "program": "dft", "energy_above_hull_meV_per_atom": 66, "band_gap_eV": 4.98, "magnetic_order": "none"}, "notes_on_the_results": {"notes": ["With 2% less and more volume (steps of 0.02 in ln V), and the shape and atoms relaxed, the pressure changes by +1.98 and −1.81 GPa, which is a bulk modulus of 94.6 GPa. Each 1% of volume changes a by 0.27%, b by 0.33% and c by 0.40%, and the angles too.", "The r²SCAN gap changes by +10 meV when squeezed and by −18 meV when stretched, so dE/d ln V is −0.70 eV and dE/dP is 7.4 meV per GPa. The two sides differ, so that slope is rough.", "The least direct gap changes by +30 meV when squeezed and by −69 meV when stretched. Those make no single slope. The squeezed side alone gives a dE/d ln V of −1.51 eV and the stretched side −3.43, and neither counts as a result.", "A slope of under 1 eV in the volume is within the method's error, so even its sign is unsure.", "The remaining notes are on the crystal's structure and ground state.", "The crystal lies 66 meV per atom above another structure of this formula, one from the Materials Project in space group P2_1/c too but with its atoms arranged differently."]}, "run_times": {"this_property": ["r²SCAN relaxation in a fixed cell, 9 runs (32 atoms, 84 k-points): from 28 s (3 steps) to 64 s (6 steps) on 16 vCPUs (AMD EPYC), summing to 6.4 min.", "r²SCAN single point with band energies, 3 runs (32 atoms, 24 k-points, bands at 28 k-points): 14 to 21 s each on 16 vCPUs (AMD EPYC), summing to 51 s.", "Together these used 1.9 vCPU-hours."]}}